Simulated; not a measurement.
{"series": "on hydroxylated rutile SnO₂(110), with 4.7 terminal OH and 4.7 bridging OH per nm²: M(NMe₂)₄ binds at O–H and loses NMe₂ as HNMe₂", "what_changes": "the central atom M", "about": "These values are gathered from the members' own records, and the series may have further members that aren't given here. A pair of members is compared in the methods that have both. The methods disagree on it if two put it in opposite orders, each by more than any stated margin, and it's otherwise too close to tell if one is within that margin. Signs are counted likewise. A percentage is null where the mean size is within the margin. Agreement between methods doesn't show that they're right.", "quantities": [{"quantity": "the largest rise on the whole way from the reactants to the products, any desorption included, in eV", "methods_and_checks": ["Plane-wave PAW DFT on slabs in the DFT code, with no zero-point terms. A learned potential proposed the structures, r²SCAN+rVV10 converged them, and any other method is a single point on those. This sort of step missed our check against measurements. Against 4 measured apparent activation energies, of silanes with silica's OH and of water with Al–CH₃, with zero-point terms added, r²SCAN+rVV10 was off by 0.27 eV on average (31% of their mean size), and too low in 2. On the same structures the error was 0.26 eV (30%) in HSE06-D3(BJ), 0.28 eV (33%) in rev-vdW-DF2, 0.48 eV (56%) in RPBE. Of 5 differences over 0.3 eV between those cases, r²SCAN+rVV10 had the right sign in 3, and was off by 0.45 eV (55%) on average. One reference was measured in supercritical CO₂, and one is our slope through two measured rates. No barrier of a metal precursor, or on a nitride, was checked. As a rough test of energies, one molecule's ligand exchanges in r²SCAN+rVV10 released this share of a whole cycle's measured heat, which includes the film's condensation: 72% for Al₂O₃. RPBE has no dispersion term, so can put a state that dispersion binds, as it does a large adsorbed molecule, far too high. The methods' agreement is therefore also counted without it."], "members": [{"member": "Hf", "note": "No saddle was found. Its own record lists a doubt.", "HSE06-D3(BJ)": 0.33, "rev-vdW-DF2": 0.26, "RPBE": 0.04}, {"member": "Sn", "note": "Its own record lists a doubt. DFT also found a path with no barrier, whose end or products lie higher.", "r²SCAN+rVV10": 0.83, "HSE06-D3(BJ)": 0.72, "rev-vdW-DF2": 0.7, "RPBE": 0.76}, {"member": "Ti", "note": "A path with no barrier was found. The rise from the adsorbed complex is unknown."}]}, {"quantity": "the reaction energy, in eV", "methods_and_checks": ["Plane-wave PAW DFT on slabs in the DFT code, with no zero-point terms. A learned potential proposed the structures, r²SCAN+rVV10 converged them, and any other method is a single point on those. This sort of step missed our check against measurements. Against 4 measured apparent activation energies, of silanes with silica's OH and of water with Al–CH₃, with zero-point terms added, r²SCAN+rVV10 was off by 0.27 eV on average (31% of their mean size), and too low in 2. On the same structures the error was 0.26 eV (30%) in HSE06-D3(BJ), 0.28 eV (33%) in rev-vdW-DF2, 0.48 eV (56%) in RPBE. Of 5 differences over 0.3 eV between those cases, r²SCAN+rVV10 had the right sign in 3, and was off by 0.45 eV (55%) on average. One reference was measured in supercritical CO₂, and one is our slope through two measured rates. No barrier of a metal precursor, or on a nitride, was checked. As a rough test of energies, one molecule's ligand exchanges in r²SCAN+rVV10 released this share of a whole cycle's measured heat, which includes the film's condensation: 72% for Al₂O₃. RPBE has no dispersion term, so can put a state that dispersion binds, as it does a large adsorbed molecule, far too high. The methods' agreement is therefore also counted without it."], "members": [{"member": "Hf", "note": "Its own record lists a doubt.", "HSE06-D3(BJ)": -2.0, "rev-vdW-DF2": -1.79, "RPBE": -0.38}, {"member": "Sn", "note": "Its own record lists a doubt. In RPBE another of its products lies lower.", "HSE06-D3(BJ)": -1.26, "rev-vdW-DF2": -1.05, "RPBE": 0.36}, {"member": "Ti", "note": "Its own record lists a doubt. In RPBE another of its products lies lower. Its largest rise ends at a product far above its lowest.", "rev-vdW-DF2": -1.22, "RPBE": 0.22}]}, {"quantity": "the adsorption energy, in eV", "methods_and_checks": ["Plane-wave PAW DFT on slabs in the DFT code, with no zero-point terms. A learned potential proposed the structures, r²SCAN+rVV10 converged them, and any other method is a single point on those. This sort of step missed our check against measurements. Against 4 measured apparent activation energies, of silanes with silica's OH and of water with Al–CH₃, with zero-point terms added, r²SCAN+rVV10 was off by 0.27 eV on average (31% of their mean size), and too low in 2. On the same structures the error was 0.26 eV (30%) in HSE06-D3(BJ), 0.28 eV (33%) in rev-vdW-DF2, 0.48 eV (56%) in RPBE. Of 5 differences over 0.3 eV between those cases, r²SCAN+rVV10 had the right sign in 3, and was off by 0.45 eV (55%) on average. One reference was measured in supercritical CO₂, and one is our slope through two measured rates. No barrier of a metal precursor, or on a nitride, was checked. As a rough test of energies, one molecule's ligand exchanges in r²SCAN+rVV10 released this share of a whole cycle's measured heat, which includes the film's condensation: 72% for Al₂O₃. RPBE has no dispersion term, so can put a state that dispersion binds, as it does a large adsorbed molecule, far too high. The methods' agreement is therefore also counted without it."], "members": [{"member": "Sn", "note": "Its own record lists a doubt.", "r²SCAN+rVV10": -1.09, "HSE06-D3(BJ)": -1.13, "rev-vdW-DF2": -0.81, "RPBE": 0.76}, {"member": "Ti", "note": "Its own record lists a doubt. Its largest rise ends at a product far above its lowest.", "r²SCAN+rVV10": -0.9, "HSE06-D3(BJ)": -0.91, "rev-vdW-DF2": -0.82, "RPBE": 0.6}], "agreement": {"margin": 0.03, "all methods but RPBE": {"on_each_member's_sign": {"agree": 2, "disagree": 0}, "on_each_pair's_order": {"agree": 0, "disagree": 0, "too_close_to_tell": 1}}, "all methods": {"on_each_member's_sign": {"agree": 0, "disagree": 2}, "on_each_pair's_order": {"agree": 0, "disagree": 1}}, "HSE06-D3(BJ) against r²SCAN+rVV10": {"on_each_member's_sign": {"agree": 2, "disagree": 0}, "on_each_pair's_order": {"agree": 1, "disagree": 0}, "mean_difference": -0.025, "mean_absolute_difference_as_percent_of_the_mean_size": 2.5, "mean_absolute_difference_in_changes_between_members_as_percent_of_their_mean_size": 15.8}, "rev-vdW-DF2 against r²SCAN+rVV10": {"on_each_member's_sign": {"agree": 2, "disagree": 0}, "on_each_pair's_order": {"agree": 0, "disagree": 0, "too_close_to_tell": 1}, "mean_difference": 0.18, "mean_absolute_difference_as_percent_of_the_mean_size": 18.1, "mean_absolute_difference_in_changes_between_members_as_percent_of_their_mean_size": 105.3}, "RPBE against r²SCAN+rVV10": {"on_each_member's_sign": {"agree": 0, "disagree": 2}, "on_each_pair's_order": {"agree": 0, "disagree": 1}, "mean_difference": 1.68, "mean_absolute_difference_as_percent_of_the_mean_size": 168.3, "mean_absolute_difference_in_changes_between_members_as_percent_of_their_mean_size": 184.2}}}]}